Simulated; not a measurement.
{"formula": "Ba2NiCu2", "space_group": "R-3m", "property": "relaxed structure and formation energy", "method": {"name": "r²SCAN+rVV10", "program": "dft", "known_error": "On layered crystals in our tests, it missed measured formation enthalpies by 0.08 eV per atom and volumes by 1.9% on average. Its competing phases and elements may have used any of our builds. Put on one zero, their energies agreed within 0.13 meV per atom in nine of ten, but about one magnetic run in fifty ended in another state."}, "notes": ["A learned potential took the relaxation's first steps, and DFT finished it. No distortion of lower symmetry was looked for, except any that an order of spins or orbitals brings, so the crystal may be unstable against one.", "The hull is built from a list of measured and predicted phases of these elements, in the same method. Most of those were relaxed by a learned potential and then loosely by DFT, which in a few left the potential's cell as it was.", "In our tests the cohesive energies of 22 transition metals missed by 0.4 eV per atom on average, and a compound carries its elements' errors in proportion.", "The states at the Fermi level are averaged over about 0.1 eV.", "The formation energy is relative to bcc Ba, ferromagnetic fcc Ni and fcc Cu.", "Our list of phases has no other structure of this formula, so none was compared.", "r²SCAN+rVV10 can give a metal moments that are too large, or that the real one lacks, and can choose the wrong order."], "caution": "Some of these results are doubtful; see the notes after them.", "structure": {"cell": {"a": 4.189, "c": 27.398}, "sites": [["Ba", "6c", 0, 0, 0.4281], ["Ni", "3a", 0, 0, 0], ["Cu", "6c", 0, 0, 0.3199]], "relaxed_in": "r²SCAN+rVV10", "before_relaxation": {"source": "a calculated one from the Alexandria database", "space_group": "R-3m", "cell": {"a": 4.251, "c": 28.695}, "sites": [["Ba", "6c", 0, 0, 0.4254], ["Ni", "3a", 0, 0, 0], ["Cu", "6c", 0, 0, 0.3195]]}}, "values": {"formation_energy_eV_per_atom": 0.039, "energy_above_hull_meV_per_atom": 52, "cohesive_energy_eV_per_atom": 3.49, "band_gap_eV": 0.0, "states_at_fermi_level_per_eV_per_atom": 1.07, "unenhanced_sommerfeld_coefficient_mJ_per_K2_per_mol_of_atoms": 2.51, "density_g_per_cm3": 5.51, "volume_Å3_per_atom": 27.76, "magnetic_order": "antiferromagnetic", "kind_of_order_is_decided_in_this_method": true, "net_moment_μB_per_formula_unit": 0.0, "dimensions_of_bonding": 2, "is_polar": false, "nearest_neighbours_Å": {"Ni–Cu": 2.45, "Ba–Cu": 2.96}, "neighbours": {"Ba": "4 Cu (1 at 2.96 and 3 at 3.29 Å)", "Ni": "6 Cu at 2.45 Å", "Cu": "3 Ni at 2.45 Å, 3 Cu at 2.53 Å and 4 Ba (1 at 2.96 and 3 at 3.29 Å)"}, "shortest_distances_of_other_pairs_Å": {"Ba–Ni": 3.55, "Ba–Ba": 3.94}, "lowest_mixture_of_other_formulas": [{"formula": "BaCu", "space_group": "P6_3/mmc", "share_of_atoms": 0.8, "formation_energy_eV_per_atom": -0.016, "structure_is_from": "the Materials Project"}, {"formula": "Ni", "share_of_atoms": 0.2}], "energy_above_that_mixture_meV_per_atom": 52}, "notes_on_the_results": {"notes": ["The strongest bonds, judged by their lengths, form layers, and the shortest contact between those is Ba–Ba at 3.94 Å.", "Relaxing the crystal in its magnetic order failed or led to another order, so its structure is not its own minimum.", "The Ba–Ba contact of 3.94 Å isn't counted as a bond, but is at most 5% longer than the bonds in Ba metal, so the crystal's bonding may well be three-dimensional after all."]}, "run_times": {"relaxation_and_ground_state": ["The learned potential PET-OMat, first guess at the structure, which DFT may not use (5 atoms): 7 s on 4 vCPUs (Intel Xeon).", "r²SCAN+rVV10 single point, 6 runs (5 atoms): from 8 s (338 k-points, light settings) to 29 s (722 k-points, spin-polarised) on 4 vCPUs (AMD EPYC), summing to 93 s.", "r²SCAN+rVV10 single point, 3 runs (10 atoms, spin-polarised, light settings): from 13 s (169 k-points) to 21 s (196 k-points) on 16 vCPUs (AMD EPYC), summing to 51 s.", "r²SCAN+rVV10 relaxation, 4 runs (6 steps): from 11 s (5 atoms, 338 k-points) to 18 s (10 atoms, 169 k-points, spin-polarised) on 16 vCPUs (AMD EPYC), summing to 64 s.", "r²SCAN+rVV10 relaxation, 3 runs: from 1.7 min (5 atoms, 338 k-points, 6 steps) to 7.2 min (10 atoms, 169 k-points, spin-polarised, 5 steps) on 16 vCPUs (AMD EPYC), summing to 14 min.", "r²SCAN+rVV10 single point, 2 runs: 32 s (5 atoms, 722 k-points) and 2.9 min (10 atoms, 361 k-points, spin-polarised) on 16 vCPUs (AMD EPYC).", "r²SCAN+rVV10 single point with band energies (10 atoms, 361 k-points, bands at 111 k-points, spin-polarised): 27 s on 16 vCPUs (AMD EPYC).", "Together these used 5.4 vCPU-hours."]}}